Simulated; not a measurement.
{"formula": "BaGaIrO6", "space_group": "P312", "property": "electric field gradients and quadrupole couplings", "method": {"name": "r²SCAN", "program": "dft", "known_error": "These runs use the DFT code's usual PAW data, as the ground state did."}, "notes": ["The gradients are for atoms at rest. Vzz is the tensor's principal value of largest size. A coupling is the size of eQVzz/h, for the isotope's tabulated quadrupole moment Q (Stone, IAEA, INDC(NDS)-0833, 2021).", "Spin–orbit coupling is left out, which can move the gradients at and beside Ir. In our tests it moved some heavy elements' by next to nothing, and Bi's in Bi₂Se₃ by over half.", "The gradient at Ir depends on how its open d shell is filled, which spin–orbit coupling, left out here, can change. In our tests on four salts of Fe with nearly degenerate d orbitals, the splittings were mostly 1.6 to 3 times too large.", "The remaining notes are on the crystal's structure and ground state.", "The magnetic orders were compared without spin–orbit coupling, which is strong on Ir, and can change which is lowest.", "r²SCAN can choose the wrong magnetic order, or give one to a crystal that really has none."], "caution": "The crystal's structure or ground state is in some doubt; see the notes after the results.", "structure": {"cell": {"a": 5.2, "c": 5.69}, "sites": [["Ba", "1a", 0, 0, 0], ["Ga", "1d", "1/3", "2/3", 0.5], ["Ir", "1f", "2/3", "1/3", 0.5], ["O", "6l", 0.3986, 0.0117, 0.6914]], "relaxed_in": "r²SCAN", "starting_structure": "a calculated one from the Alexandria database"}, "values": {"sites": {"Ba": {"Vzz_1e21_V_per_m2": -7.25, "asymmetry": 0.62, "isotope": "137Ba", "quadrupole_coupling_size_MHz": 41.4, "highest_NQR_line_MHz": 22.0}, "Ga": {"Vzz_1e21_V_per_m2": -6.17, "asymmetry": 0.25, "isotope": "69Ga", "quadrupole_coupling_size_MHz": 25.5, "highest_NQR_line_MHz": 12.9}, "Ir": {"Vzz_1e21_V_per_m2": -25.2, "asymmetry": 0.18, "Vzz_axis": "at 79° to its shortest bond (to O)", "isotope": "191Ir", "quadrupole_coupling_size_MHz": 497, "highest_NQR_line_MHz": 250}, "O": {"Vzz_1e21_V_per_m2": 9.37, "asymmetry": 0.29, "isotope": "17O", "quadrupole_coupling_size_MHz": 5.8, "highest_NQR_line_MHz": 1.71}}}, "ground_state": {"method": "r²SCAN", "program": "dft", "energy_above_hull_meV_per_atom": 83, "magnetic_order": "antiferromagnetic", "kind_of_order_is_decided_in_this_method": false}, "notes_on_the_results": {"notes": ["By Löwdin's projections in the DFT code, Ir's d orbitals hold 6.45 electrons, and dxy + dx²−y² − (dxz + dyz)/2 − dz² is −0.27, with z along the axis of Vzz. These counts move charge from anions to cations, so they compare only between sites with like neighbours, and to about 0.03 electron. A positive imbalance makes Vzz more positive, but uneven p orbitals, which aren't counted, often outweigh it.", "The gradient at Ir is less sure than the known error says.", "The gradients are those of the magnetic state, whose order, uneven filling of the orbitals or slight distortion can give a site a gradient or an asymmetry that the structure's symmetry forbids. Where it makes a site's atoms differ, the largest is given. Vzz runs from +6.25 to +9.37 at O. An NQR line leaves out the hyperfine field of that order, which would split it.", "The remaining notes are on the crystal's structure and ground state.", "The magnetic order is undecided, since the states that were compared may fill their orbitals differently.", "In its magnetic order, a distortion strains the crystal by up to 2.9% and shifts atoms by up to 0.10 Å, which is averaged out in the structure that is given.", "Without a U, the gap in r²SCAN of a compound with moments on an open d shell can be several times too narrow.", "We don't give the band gap with spin–orbit coupling, which is in doubt."]}, "run_times": {"this_property": ["r²SCAN single point with electric field gradients (36 atoms, 75 k-points, spin-polarised): 48 s on 16 vCPUs (Intel Xeon).", "r²SCAN single point (36 atoms, 75 k-points, spin-polarised): 2.6 min on 16 vCPUs (AMD EPYC).", "Together these used 54 vCPU-minutes."]}}